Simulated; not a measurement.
{"formula": "NaFe3(SO4)2(OH)6", "space_group": "C2", "property": "phonon spectrum", "method": {"name": "harmonic phonons by finite displacements in r²SCAN+U", "program": "The DFT code for the forces and phonopy 4.13 for the interpolation, with our own scripts for the force constants and sums", "known_error": "In our tests of r²SCAN on magnetic insulators, mostly with a U, the highest optical frequency at Γ, without any longitudinal shift, was typically 1% from the measured one and at worst 35% (17 crystals), and the entropy, which lacks the spins' part, up to 22% too low (4)."}, "notes": ["The force constants are from frozen waves at 6 distinct wavevectors, on a superlattice that is at least 13 Å across.", "The LO–TO splitting is from Born charges and ε∞ found by perturbation theory with PBEsol+U, on the crystal as relaxed in PBEsol+U, with a U of 3.5 eV on Fe, so the longitudinal modes and the highest frequency are less sure than the rest.", "The optical frequencies at Γ are without the shift of the longitudinal modes.", "The sums over the modes are given whether or not the crystal survives to each temperature, and leave out anharmonicity, thermal expansion and the spins' part.", "An instability between the calculated wavevectors could be missed, as could a weak one to a uniform strain.", "The Debye temperature is that of a Debye spectrum with the same mean frequency, and can lie far from the usual one, which rests on the sound waves.", "The dispersion's lines are in the reciprocal axes of the conventional cell, and run from Γ up to the wave that doubles the primitive cell. A point with * is interpolated, which is least sure for the lowest branches, and can make a real mode imaginary. At ζ = 0 the longitudinal modes have their shift for that direction.", "Wavevectors q are in the reciprocal axes of the conventional cell.", "The remaining notes are on the crystal's structure and ground state.", "In our tests on oxides, the gap in r²SCAN with a U missed measured ones by 0.5 eV on average, and was about as often too wide as too narrow.", "r²SCAN+U can choose the wrong magnetic order, or give one to a crystal that really has none."], "caution": "The crystal's structure or ground state is in some doubt; see the notes after the results.", "values": {"has_imaginary_modes": false, "highest_frequency_cm-1": 3604, "optical_frequencies_at_gamma_cm-1": [40, 44, 107, 117, 124, 134, 134, 137, 137, 158, 159, 175, 183, 184, 204, 205, 220, 221, 228, 231, 232, 237, 258, 258, 289, 307, 338, 362, 362, 425, 438, 440, 440, 447, 447, 453, 466, 467, 492, 494, 501, 554, 556, 587, 590, 596, 610, 611, 613, 628, 657, 657, 706, 707, 800, 981, 1000, 1002, 1023, 1025, 1031, 1037, 1040, 1091, 1091, 1112, 1113, 1140, 1144, 3519, 3519, 3531, 3532, 3570, 3580], "highest_longitudinal_frequency_at_gamma_cm-1": 3599, "frequencies_at_zone_boundary_cm-1": {"q = (1/2, 1/2, 0)": [33, 59, 68, 72, 88, 92, 118, 122, 134, 142, 148, 154, 160, 163, 166, 177, 191, 203, 207, 213, 220, 228, 237, 244, 245, 257, 275, 293, 298, 319, 367, 389, 409, 430, 432, 449, 452, 453, 458, 464, 466, 472, 491, 530, 566, 581, 586, 588, 595, 610, 612, 616, 636, 662, 666, 703, 726, 781, 979, 1000, 1001, 1024, 1033, 1042, 1046, 1052, 1096, 1099, 1104, 1119, 1149, 1159, 3519, 3523, 3532, 3543, 3576, 3580], "q = (0, 0, 1/2)": [35, 56, 68, 74, 88, 93, 118, 123, 134, 143, 148, 153, 160, 163, 165, 177, 191, 202, 209, 213, 219, 228, 237, 244, 245, 257, 276, 293, 298, 319, 367, 389, 409, 430, 432, 452, 452, 453, 460, 463, 466, 468, 498, 530, 563, 582, 584, 588, 594, 609, 613, 616, 636, 662, 666, 702, 727, 781, 980, 1000, 1001, 1029, 1030, 1038, 1049, 1051, 1098, 1099, 1104, 1118, 1149, 1160, 3520, 3524, 3533, 3543, 3573, 3579], "q = (1, 0, 0)": [44, 54, 71, 71, 88, 100, 127, 128, 142, 150, 150, 152, 154, 155, 160, 177, 194, 206, 209, 214, 222, 232, 233, 243, 246, 250, 284, 287, 304, 307, 369, 376, 409, 425, 432, 444, 447, 450, 453, 466, 468, 473, 499, 538, 563, 574, 577, 590, 591, 611, 613, 618, 648, 659, 673, 710, 722, 780, 979, 1000, 1001, 1029, 1031, 1039, 1051, 1059, 1075, 1079, 1116, 1125, 1148, 1170, 3520, 3525, 3533, 3535, 3579, 3582], "q = (1/2, 1/2, 1/2)": [45, 53, 70, 71, 88, 100, 126, 128, 141, 149, 150, 152, 154, 156, 159, 176, 194, 206, 207, 214, 223, 232, 233, 243, 246, 250, 284, 286, 305, 308, 369, 376, 409, 425, 432, 444, 445, 452, 454, 466, 467, 476, 491, 539, 566, 575, 579, 586, 592, 611, 612, 618, 651, 657, 673, 711, 721, 780, 979, 1000, 1001, 1024, 1034, 1043, 1049, 1060, 1074, 1079, 1116, 1125, 1148, 1170, 3519, 3523, 3532, 3543, 3576, 3582], "q = (1, 0, 1/2)": [50, 52, 70, 71, 76, 94, 113, 114, 133, 133, 140, 158, 160, 160, 162, 183, 183, 208, 209, 224, 226, 232, 232, 237, 251, 255, 257, 276, 315, 348, 353, 353, 425, 432, 438, 439, 447, 458, 459, 461, 461, 492, 493, 501, 558, 561, 577, 578, 590, 616, 617, 624, 659, 661, 687, 705, 707, 797, 982, 1002, 1002, 1020, 1020, 1030, 1045, 1046, 1091, 1092, 1116, 1116, 1134, 1219, 3519, 3520, 3532, 3533, 3576, 3604]}, "dispersion_cm-1": {"(ζ, 0, 0)": {"ζ = 0": [0, 0, 0, 44, 51, 107, 123, 124, 134, 135, 137, 137, 159, 161, 175, 183, 184, 205, 205, 221, 228, 231, 231, 234, 241, 258, 264, 289, 323, 341, 362, 363, 426, 438, 440, 441, 447, 447, 453, 467, 478, 492, 501, 526, 554, 556, 588, 590, 610, 610, 613, 618, 636, 657, 658, 706, 711, 800, 981, 1000, 1002, 1023, 1031, 1035, 1040, 1046, 1091, 1102, 1112, 1113, 1144, 1177, 3519, 3527, 3532, 3533, 3580, 3585], "ζ = 1/2*": [43, 46, 54, 55, 89, 102, 115, 119, 125, 138, 140, 142, 159, 164, 168, 183, 195, 202, 206, 216, 225, 229, 238, 240, 242, 255, 267, 284, 317, 327, 366, 367, 419, 431, 441, 442, 445, 451, 454, 466, 472, 482, 499, 530, 558, 563, 584, 588, 602, 608, 611, 620, 643, 658, 667, 708, 714, 791, 980, 1000, 1002, 1026, 1030, 1039, 1044, 1049, 1082, 1099, 1110, 1120, 1146, 1175, 3520, 3526, 3532, 3534, 3578, 3586], "ζ = 1": [44, 54, 71, 71, 88, 100, 127, 128, 142, 150, 150, 152, 154, 155, 160, 177, 194, 206, 209, 214, 222, 232, 233, 243, 246, 250, 284, 287, 304, 307, 369, 376, 409, 425, 432, 444, 447, 450, 453, 466, 468, 473, 499, 538, 563, 574, 577, 590, 591, 611, 613, 618, 648, 659, 673, 710, 722, 780, 979, 1000, 1001, 1029, 1031, 1039, 1051, 1059, 1075, 1079, 1116, 1125, 1148, 1170, 3520, 3525, 3533, 3535, 3579, 3582]}, "(0, ζ, 0)": {"ζ = 0": [0, 0, 0, 40, 58, 107, 117, 124, 134, 135, 137, 137, 158, 162, 175, 183, 184, 204, 206, 220, 228, 231, 232, 237, 246, 258, 272, 289, 307, 338, 362, 363, 425, 438, 440, 441, 447, 447, 453, 466, 479, 494, 495, 554, 555, 564, 587, 590, 596, 611, 611, 614, 628, 657, 657, 707, 710, 800, 981, 1000, 1002, 1025, 1027, 1037, 1040, 1056, 1091, 1112, 1113, 1127, 1140, 1144, 3519, 3522, 3531, 3549, 3570, 3581], "ζ = 1/2*": [39, 56, 71, 79, 88, 106, 107, 120, 133, 137, 145, 150, 160, 160, 175, 175, 197, 202, 213, 213, 224, 225, 233, 240, 247, 256, 282, 298, 299, 311, 363, 390, 412, 429, 437, 446, 447, 450, 459, 462, 466, 479, 482, 550, 554, 582, 582, 590, 593, 612, 613, 617, 634, 662, 664, 711, 720, 782, 979, 1000, 1001, 1027, 1030, 1041, 1051, 1053, 1084, 1100, 1109, 1129, 1144, 1155, 3521, 3521, 3532, 3544, 3575, 3579], "ζ = 1": [44, 54, 71, 71, 88, 100, 127, 128, 142, 150, 150, 152, 154, 155, 160, 177, 194, 206, 209, 214, 222, 232, 233, 243, 246, 250, 284, 287, 304, 307, 369, 376, 409, 425, 432, 444, 447, 450, 453, 466, 468, 473, 499, 538, 563, 574, 577, 590, 591, 611, 613, 618, 648, 659, 673, 710, 722, 780, 979, 1000, 1001, 1029, 1031, 1039, 1051, 1059, 1075, 1079, 1116, 1125, 1148, 1170, 3520, 3525, 3533, 3535, 3579, 3582]}, "(0, 0, ζ)": {"ζ = 0": [0, 0, 0, 44, 54, 107, 119, 124, 134, 135, 137, 137, 159, 161, 175, 183, 184, 205, 205, 221, 228, 231, 231, 236, 243, 258, 269, 289, 314, 338, 362, 363, 426, 438, 440, 441, 447, 447, 453, 467, 479, 492, 501, 545, 555, 556, 588, 590, 604, 610, 613, 614, 630, 657, 657, 706, 711, 800, 981, 1000, 1002, 1023, 1031, 1035, 1040, 1051, 1091, 1112, 1112, 1114, 1144, 1159, 3519, 3526, 3532, 3545, 3573, 3580], "ζ = 1/4*": [37, 48, 49, 54, 85, 100, 119, 122, 125, 133, 139, 144, 161, 163, 168, 187, 192, 201, 204, 219, 224, 229, 232, 239, 245, 259, 270, 288, 311, 329, 364, 374, 419, 434, 441, 446, 448, 450, 451, 461, 474, 483, 499, 535, 558, 573, 587, 589, 601, 608, 611, 617, 633, 659, 662, 704, 718, 792, 980, 1000, 1002, 1027, 1031, 1035, 1045, 1052, 1092, 1106, 1108, 1118, 1146, 1159, 3519, 3525, 3533, 3545, 3573, 3580], "ζ = 1/2": [35, 56, 68, 74, 88, 93, 118, 123, 134, 143, 148, 153, 160, 163, 165, 177, 191, 202, 209, 213, 219, 228, 237, 244, 245, 257, 276, 293, 298, 319, 367, 389, 409, 430, 432, 452, 452, 453, 460, 463, 466, 468, 498, 530, 563, 582, 584, 588, 594, 609, 613, 616, 636, 662, 666, 702, 727, 781, 980, 1000, 1001, 1029, 1030, 1038, 1049, 1051, 1098, 1099, 1104, 1118, 1149, 1160, 3520, 3524, 3533, 3543, 3573, 3579]}}, "density_of_states": {"bin_width_cm-1": 200, "percent_of_modes": [22, 19, 22, 12, 2, 16, 0, 0, 0, 0, 0, 0, 0, 0, 0, 0, 0, 8, 0]}, "mean_frequency_cm-1": 727, "mean_frequency_by_element_cm-1": {"Na": 84, "Fe": 249, "H": 1669, "S": 680, "O": 478}, "debye_temperature_of_the_mean_frequency_K": 1394, "widest_gap_cm-1": 2300, "branch_groups": [{"branches": 55, "range_cm-1": [0, 687], "kinetic_energy_percent": {"O": 65, "Fe": 16}}, {"branches": 2, "range_cm-1": [702, 727], "kinetic_energy_percent": {"H": 81, "O": 17}}, {"branches": 1, "range_cm-1": [778, 800], "kinetic_energy_percent": {"H": 93}}, {"branches": 1, "range_cm-1": [979, 982], "kinetic_energy_percent": {"H": 90}}, {"branches": 2, "range_cm-1": [999, 1004], "kinetic_energy_percent": {"O": 99}}, {"branches": 5, "range_cm-1": [1020, 1060], "kinetic_energy_percent": {"H": 85, "O": 11}}, {"branches": 6, "range_cm-1": [1074, 1219], "kinetic_energy_percent": {"O": 52, "S": 40}}, {"branches": 4, "range_cm-1": [3519, 3549], "kinetic_energy_percent": {"H": 94}}, {"branches": 2, "range_cm-1": [3570, 3604], "kinetic_energy_percent": {"H": 94}}], "zero_point_energy_meV_per_atom": 135.2, "vibrational_free_energy_meV_per_atom": {"50 K": 135, "100 K": 134, "200 K": 126, "298 K": 113, "600 K": 44, "1000 K": -95}, "vibrational_entropy_J_per_K_mol_atoms": {"50 K": 1.3, "100 K": 4.2, "200 K": 10.2, "298 K": 15.4, "600 K": 27.7, "1000 K": 38.5}, "isochoric_heat_capacity_J_per_K_mol_atoms": {"50 K": 2.5, "100 K": 6.1, "200 K": 11.4, "298 K": 14.9, "600 K": 19.9, "1000 K": 22.0}, "isochoric_specific_heat_at_298_K_J_per_g_K": 0.799, "mean_on_site_force_constant_N_per_m": {"Na": 15, "Fe": 273, "H": 263, "S": 1211, "O": 374}, "rms_displacement_along_one_axis_at_298_K_Å": {"Na": 0.305, "Fe": 0.083, "H": 0.158, "S": 0.083, "O": 0.105}, "rms_displacement_along_one_axis_at_0_K_Å": {"Na": 0.108, "Fe": 0.042, "H": 0.134, "S": 0.042, "O": 0.062}, "rms_displacement_by_axis_at_298_K_Å": {"Na": {"a": 0.195, "b": 0.35, "c": 0.249}, "Fe": {"a": 0.092, "b": 0.077, "c": 0.089}, "H": {"a": 0.179, "b": 0.143, "c": 0.17}, "S": {"a": 0.072, "b": 0.089, "c": 0.078}, "O": {"a": 0.104, "b": 0.106, "c": 0.105}}}, "structure": {"cell": {"a": 11.782, "b": 7.344, "c": 6.936, "beta": 121.2}, "sites": [["Na", "2a", 0, 0, 0], ["Fe", "2b", 0, 0.9812, 0.5], ["Fe", "4c", 0.249, 0.7322, 0.9998], ["H", "4c", 0.012, 0.688, 0.6936], ["H", "4c", 0.0126, 0.2781, 0.6919], ["H", "4c", 0.1931, 0.4824, 0.7183], ["S", "4c", 0.1868, 0.4819, 0.3141], ["O", "4c", 0.069, 0.1704, 0.7434], ["O", "4c", 0.07, 0.7944, 0.7421], ["O", "4c", 0.098, 0.4828, 0.4036], ["O", "4c", 0.1613, 0.3165, 0.1744], ["O", "4c", 0.1615, 0.6471, 0.1742], ["O", "4c", 0.1734, 0.9818, 0.4955], ["O", "4c", 0.2426, 0.4826, 0.8827]], "relaxed_in": "r²SCAN+U (U = 2.5 eV on Fe)", "starting_structure": "a measured one from the Crystallography Open Database"}, "ground_state": {"method": "r²SCAN+U", "program": "dft", "energy_above_hull_meV_per_atom": 0, "magnetic_order": "antiferromagnetic"}, "notes_on_the_results": {"notes": ["The zone's boundary is listed only where a wave doubles the cell. The softest mode there has 88% of its kinetic energy on Na. Na moves furthest.", "The forces are those of its calculated antiferromagnetic order at 0 K.", "The remaining notes are on the crystal's structure and ground state.", "The crystal's relaxation began in space group R-3m with 26 atoms in the primitive cell, and didn't keep that symmetry.", "In rougher runs, whose k-points may differ, another magnetic order lies only 0.6 meV per Fe above the one that is given, and has a gap in r²SCAN+U that is about 0.3 eV narrower.", "A non-collinear magnetic order, of which none was calculated, is likely to be lower."]}, "run_times": {"this_property": ["r²SCAN+U single point, 355 runs (spin-polarised): from 28 s (52 atoms, 32 k-points) to 2.7 min (104 atoms, 16 k-points) on 16 vCPUs, summing to 7.5 h.", "PBEsol+U single point, 2 runs (52 atoms, spin-polarised): 16 s (24 k-points) and 41 s (90 k-points) on 16 vCPUs (AMD EPYC).", "PBEsol+U relaxation (52 atoms, 24 k-points, spin-polarised, 8 steps): 46 s on 16 vCPUs (AMD EPYC).", "PBEsol+U single point with band energies, 2 runs (52 atoms, 90 k-points, spin-polarised): 58 s (bands at 15 k-points) and 84 s (bands at 52 k-points) on 16 vCPUs (AMD EPYC).", "PBEsol+U DFPT permittivity and Born charges with their ground state (52 atoms, 36 k-points, further k-points of its own for the field's response, spin-polarised): 1.7 min on 16 vCPUs (AMD EPYC).", "phonopy, phonon spectrum and thermal properties from given force constants (26 atoms): 9 s on 4 vCPUs (AMD EPYC).", "phonopy, phonon density of states from given force constants (26 atoms): 4 s on 4 vCPUs (AMD EPYC).", "phonopy, phonon dispersion from given force constants (26 atoms): 2 s on 4 vCPUs (AMD EPYC).", "Together these used 121 vCPU-hours."]}}